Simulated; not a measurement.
{"material": "amorphous Si₂₇Sb₈As₇Se₅₈", "nominal_atomic_percent": {"As": 7.0, "Sb": 8.0, "Se": 58.0, "Si": 27.0}, "how_its_cells_were_made": "A learned potential (a NEP) cooled 6 melts of about 100 atoms (starting temperature 1200 K) at 0.7 K/ps, under 0.3 GPa, and another, PET-MAD, annealed them. VASP, in r²SCAN+rVV10 without spin, then relaxed each glass's atoms and volume at 0 K. The melts were cooled under a load, which was chosen to bring six trial glasses near their measured densities. So fast a quench leaves more disorder than a real glass has, and the composition may really crystallise or unmix.", "cell": "Number 6 of 6. One cell's values scatter about the glass's.", "atoms_in_the_cell": {"As": 7, "Sb": 9, "Se": 58, "Si": 27}, "structure": {"method": "A learned potential's quench, last relaxed in r²SCAN+rVV10 by our DFT code.", "cubic_cell_side_angstrom": 14.462, "positions_angstrom": {"As": [[12.84, 9.16, 6.28], [4.8, 3.84, 5.9], [6.54, 14.12, 9.7], [12.78, 5.01, 7.92], [12.05, 2.93, 4.76], [11.07, 1.72, 8.15], [11.41, 9.46, 13.16]], "Sb": [[9.19, 10.46, 11.89], [4.33, 12.24, 0.11], [14.15, 9.47, 8.65], [3.67, 3.05, 11.2], [0.0, 3.37, 2.51], [11.87, 5.53, 5.46], [8.97, 11.91, 1.35], [1.29, 12.74, 13.92], [4.52, 7.06, 0.96]], "Se": [[0.26, 0.76, 2.41], [9.28, 12.99, 12.39], [7.2, 10.23, 8.97], [4.13, 9.58, 7.01], [9.86, 10.22, 3.21], [8.47, 3.93, 13.58], [11.85, 2.2, 13.98], [9.99, 7.95, 14.39], [1.41, 9.07, 4.28], [10.7, 10.74, 9.77], [13.31, 13.73, 12.6], [9.96, 7.87, 7.45], [2.84, 3.6, 4.47], [0.46, 1.91, 6.75], [6.38, 0.7, 13.32], [4.11, 1.12, 1.92], [9.75, 14.35, 5.4], [12.79, 7.72, 10.07], [4.96, 10.51, 3.4], [5.43, 6.15, 13.16], [0.15, 2.47, 10.65], [2.0, 4.13, 0.9], [9.14, 7.33, 10.79], [8.71, 4.41, 8.39], [13.16, 5.79, 13.98], [3.46, 9.79, 0.35], [4.49, 7.0, 4.5], [7.24, 13.26, 2.84], [3.92, 8.87, 11.01], [11.85, 11.3, 0.21], [6.32, 1.98, 5.85], [8.59, 2.35, 2.79], [7.63, 8.91, 5.42], [10.52, 13.94, 1.7], [6.24, 6.83, 8.25], [4.36, 12.99, 9.39], [13.23, 11.77, 3.39], [0.69, 13.75, 9.35], [11.52, 4.48, 11.1], [5.59, 4.41, 2.0], [8.0, 5.3, 4.77], [6.19, 3.49, 10.65], [0.76, 12.12, 6.36], [9.33, 1.57, 11.16], [1.81, 7.2, 13.26], [6.88, 7.95, 1.8], [3.14, 5.39, 10.19], [0.91, 10.79, 12.19], [2.38, 0.16, 12.56], [6.39, 12.57, 6.16], [13.05, 8.28, 2.18], [14.38, 5.8, 4.8], [1.32, 7.6, 7.85], [2.31, 12.47, 2.87], [3.41, 2.0, 8.84], [5.81, 11.52, 12.52], [3.09, 0.3, 5.35], [10.87, 5.08, 2.04]], "Si": [[8.49, 6.64, 8.7], [6.3, 8.93, 7.32], [11.91, 10.25, 2.27], [3.57, 3.31, 2.31], [2.67, 12.54, 5.15], [10.73, 8.47, 9.54], [0.26, 7.8, 5.84], [1.18, 1.46, 8.87], [7.01, 13.36, 11.97], [14.28, 10.55, 5.0], [10.9, 3.97, 8.94], [12.86, 2.81, 7.0], [3.62, 6.79, 11.89], [12.48, 3.99, 0.76], [2.51, 9.33, 12.76], [9.0, 0.15, 3.24], [11.72, 6.89, 0.93], [5.8, 5.15, 4.22], [2.37, 0.28, 3.16], [6.21, 12.2, 8.4], [0.4, 0.27, 11.41], [10.32, 3.13, 12.49], [6.04, 8.58, 3.83], [4.61, 11.26, 5.55], [7.45, 2.4, 12.19], [8.18, 2.99, 4.96], [10.14, 2.09, 5.94]]}}, "density": {"method": "The volume that VASP's r²SCAN+rVV10 gave after the learned potential's quench.", "known_error": "It was about 4% under the measured density in 32 chalcogenide glasses and films.", "g_per_cm3": 3.82}, "thermal_conductivity": {"method": "Calculated by the harmonic theory of Allen and Feldman, in r²SCAN+rVV10 without spin, by our plane-wave PAW DFT code. That relaxed the cell's atoms again at its volume, to 0.003 eV/Å, and found its force constants by perturbation theory, at 300 eV and Γ. They were interpolated to 4×4×4 wavevectors, with the long-ranged forces of the Born charges. A mode's diffusivity sums its couplings to the others by the heat flux, and we gave that sum's delta function a Gaussian's standard deviation of 0.47 meV, which is four spacings of the lower half of the modes. The modes have Bose–Einstein statistics, and the structure is frozen at every temperature. Anharmonicity, the long free paths of sound waves, any electrons' heat and a film's interfaces are left out.", "known_error": "It usually reads low, and it failed its check on changes. For about 35 chalcogenide glasses and films at room temperature, it gave a median of about 0.75 of the measured value, and 0.6 to 1.15 for eight in ten. Most bulk selenides read about 0.7, as did Ge₂Sb₂Te₅, the best-measured film, while one laboratory's films and two Te-rich glasses mostly read high. It followed the changes among bulk Ge–Ga–Se glasses, but among like tellurides it did worse than assuming none. Other temperatures are unchecked, and many such glasses soften or crystallise below 600 K.", "at_300_k_w_per_m_k": 0.151, "along_x_y_and_z_at_300_k_w_per_m_k": [0.132, 0.197, 0.126], "by_temperature_w_per_m_k": {"100 K": 0.127, "150 K": 0.139, "200 K": 0.145, "250 K": 0.149, "300 K": 0.151, "400 K": 0.154, "500 K": 0.156, "600 K": 0.156}}, "dielectric_response": {"method": "Perturbation theory in r²SCAN+rVV10 by our DFT code, on one shifted k-point, with the ions' part from the harmonic modes at Γ. One soft mode can dominate that part in a cell.", "known_error": "These weren't checked against measurements, and defect levels in a quenched cell's gap can inflate them. In 99 chalcogenide cells the electronic constant was a median 6% above that of a method in VASP, and the static one 9%.", "electronic_dielectric_constant": 6.03, "static_dielectric_constant": 9.05, "mean_born_charges_e": {"As": -0.27, "Sb": 2.2, "Se": -1.32, "Si": 2.17}}, "run_times": ["r²SCAN+rVV10 relaxation, perturbation theory with a field and Allen–Feldman sums in our DFT code (101 atoms): 850 s on 16 vCPUs (AMD EPYC)."]}